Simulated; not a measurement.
{"formula": "ZnInAsTe", "space_group": "R3m", "property": "shifts of the vibrations at Γ with pressure", "method": {"name": "harmonic modes at Γ, from force constants by displacements in r²SCAN+rVV10, in cells with 2% less and more volume, with the shape and atoms relaxed", "program": "The DFT code, with our own scripts for the modes and their slopes", "known_error": "In our tests on 14 insulators without moments, half of 62 measured slopes, all under 10 cm⁻¹ per GPa, were met within 0.4, and nine in ten within 1.1."}, "notes": ["A Grüneisen parameter is −d ln ν/d ln V, and a slope is that times the frequency over the bulk modulus, both at zero pressure and 0 K.", "Under 50 cm⁻¹ neither a Grüneisen parameter nor a slope counts as a value, since a small error in the forces can change them much.", "In our tests, two codes' Grüneisen parameters differed by up to 0.15 for lines above 170 cm⁻¹, and mostly by up to 0.4 for those from 90 to 150, and none under 90 was compared. For a line near 90 cm⁻¹ that pressure softens fast, they were −5.9 and −4.4.", "Polar modes are taken at their transverse frequencies.", "The values leave out spin–orbit coupling.", "The remaining notes are on the crystal's structure and ground state.", "Without spin–orbit coupling, a narrow gap in r²SCAN+rVV10 of a compound of Sb, Te, Hg or Tl can be too wide as well as too narrow.", "With spin–orbit coupling a gap in r²SCAN+rVV10 is usually too narrow, so it needn't be nearer the real one than the gap without."], "values": {"highest_mode_slope_cm-1_per_GPa": 5.8, "highest_mode_gruneisen_parameter": 1.39, "least_gruneisen_parameter_of_modes_from_50_cm-1": 0.8, "modes": [{"frequency_cm-1": 42, "symmetry": "E", "allowed_in": "Raman and infrared", "gruneisen_parameter": null, "slope_cm-1_per_GPa": null, "kinetic_energy_and_motion": "In 33%, Te 31%, Zn 18%"}, {"frequency_cm-1": 149, "symmetry": "A1", "allowed_in": "Raman and infrared", "gruneisen_parameter": 0.8, "slope_cm-1_per_GPa": 2.0, "kinetic_energy_and_motion": "Te 37%, Zn 34%, As 24%"}, {"frequency_cm-1": 159, "symmetry": "A1", "allowed_in": "Raman and infrared", "gruneisen_parameter": 1.6, "slope_cm-1_per_GPa": 4.5, "kinetic_energy_and_motion": "In 65%, Te 29%"}, {"frequency_cm-1": 170, "symmetry": "E", "allowed_in": "Raman and infrared", "gruneisen_parameter": 1.98, "slope_cm-1_per_GPa": 6.1, "kinetic_energy_and_motion": "Zn 64%, Te 36%"}, {"frequency_cm-1": 223, "symmetry": "E", "allowed_in": "Raman and infrared", "gruneisen_parameter": 1.32, "slope_cm-1_per_GPa": 5.3, "kinetic_energy_and_motion": "As 63%, In 37%"}, {"frequency_cm-1": 230, "symmetry": "A1", "allowed_in": "Raman and infrared", "gruneisen_parameter": 1.39, "slope_cm-1_per_GPa": 5.8, "kinetic_energy_and_motion": "As 55%, Zn 44%; stretches Zn–As"}], "bulk_modulus_GPa": 56, "percent_change_of_axes_for_1_percent_of_volume": {"a": 0.33, "c": 0.34}}, "structure": {"cell": {"a": 4.303, "c": 21.095}, "sites": [["Zn", "3a", 0, 0, 0], ["In", "3a", 0, 0, 0.4875], ["As", "3a", 0, 0, 0.1149], ["Te", "3a", 0, 0, 0.6227]], "relaxed_in": "r²SCAN+rVV10", "starting_structure": "a calculated one, made by putting other elements into a structure from the Materials Project or the Crystallography Open Database and relaxing it with the learned potential PET-OMat"}, "ground_state": {"method": "r²SCAN+rVV10", "program": "dft", "energy_above_hull_meV_per_atom": 10, "magnetic_order": "none"}, "notes_on_the_results": {"notes": ["A separate calculation of its harmonic spectrum, by frozen waves, found no imaginary mode at its own wavevectors."]}, "run_times": {"this_property": ["r²SCAN+rVV10 relaxation in a fixed cell, 5 runs (4 atoms, 392 k-points): from 12 s (1 step) to 25 s (4 steps) on 4 vCPUs (AMD EPYC), summing to 90 s.", "r²SCAN+rVV10 finite-difference Γ-point phonons with their ground state, 4 runs (4 atoms): from 28 s (392 k-points) to 64 s (1,372 k-points) on 16 vCPUs (AMD EPYC), summing to 3.6 min.", "Together these used 64 vCPU-minutes."]}}